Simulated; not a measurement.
{"material": "amorphous Si₆₂B₁₈H₁₅C₅ at 2.402 g/cm³", "nominal_atomic_percent": {"B": 18.0, "C": 5.0, "H": 15.0, "Si": 62.0}, "how_its_cells_were_made": "Learned potentials (NEPs) cooled 6 melts of about 112 atoms (starting temperature 2200 to 2700 K) at 4.8 to 23 K/ps, at the stated density. Of several coolings of each, the amorphous one of lowest energy was annealed by the learned potential PET-MAD. The amorphous ones were 6 from NEP89. VASP, in r²SCAN+rVV10 without spin, then relaxed each glass's atoms at 0 K. Springs hindered gas molecules from forming while it was hot. The density is an input. So fast a quench leaves far more dangling bonds than a real film has, and the composition may really crystallise or unmix.", "remarks": ["Some of these results are doubtful; see the notes after them."], "cell": "Number 4 of 6. One cell's values scatter about the glass's.", "atoms_in_the_cell": {"B": 21, "C": 5, "H": 17, "Si": 70}, "structure": {"method": "A learned potential's quench, last relaxed in r²SCAN+rVV10 by our DFT code.", "cubic_cell_side_angstrom": 11.621, "positions_angstrom": {"B": [[4.06, 9.19, 9.82], [4.65, 7.5, 9.66], [3.48, 8.23, 7.24], [10.49, 7.62, 5.02], [5.27, 0.31, 10.96], [4.25, 6.93, 8.07], [2.31, 9.49, 9.48], [6.79, 0.48, 1.99], [3.54, 6.16, 9.48], [6.56, 0.85, 0.36], [4.78, 1.34, 0.62], [4.78, 8.57, 8.33], [1.34, 7.98, 9.27], [10.41, 3.76, 6.44], [6.52, 1.47, 3.32], [8.1, 1.15, 2.83], [5.12, 0.37, 5.88], [1.98, 8.88, 7.83], [3.51, 9.76, 8.23], [2.37, 7.0, 7.94], [5.45, 0.04, 3.08]], "C": [[10.81, 6.04, 5.24], [1.98, 6.46, 9.54], [5.09, 11.18, 4.51], [2.75, 3.62, 7.68], [11.01, 5.3, 6.57]], "H": [[4.95, 6.17, 7.45], [8.94, 1.77, 2.25], [4.9, 1.56, 5.73], [2.46, 7.76, 4.11], [3.22, 4.58, 7.53], [5.08, 3.53, 6.76], [4.78, 2.51, 0.85], [1.84, 6.33, 7.14], [3.14, 3.15, 8.58], [5.67, 7.17, 10.18], [1.67, 3.74, 7.76], [2.99, 6.59, 5.43], [2.99, 2.97, 6.84], [0.44, 5.29, 6.87], [10.5, 5.86, 7.38], [9.81, 5.68, 4.93], [3.71, 8.26, 6.07]], "Si": [[7.29, 5.37, 5.56], [1.73, 11.18, 1.77], [5.1, 1.29, 9.03], [11.49, 1.24, 3.74], [3.34, 1.24, 10.61], [0.17, 2.42, 5.76], [1.7, 3.76, 4.65], [8.16, 4.17, 1.06], [8.31, 1.26, 8.52], [10.29, 10.88, 3.99], [5.37, 3.04, 3.57], [7.84, 2.32, 11.33], [6.51, 9.92, 4.22], [1.86, 3.54, 1.62], [4.84, 9.94, 11.44], [1.61, 0.67, 6.67], [7.72, 7.87, 11.51], [7.26, 6.42, 3.56], [7.8, 9.4, 9.76], [3.35, 5.38, 4.68], [9.86, 9.27, 8.65], [5.28, 4.28, 5.49], [11.27, 3.02, 9.53], [2.57, 3.44, 11.09], [10.87, 6.12, 11.3], [0.06, 0.09, 0.2], [6.65, 8.67, 7.91], [3.43, 8.52, 3.27], [9.4, 8.19, 6.61], [11.28, 2.66, 1.88], [7.7, 9.81, 6.2], [8.59, 5.74, 11.04], [3.86, 11.62, 7.39], [9.76, 4.17, 2.77], [4.04, 11.34, 1.57], [2.91, 5.56, 2.27], [10.35, 1.98, 11.43], [7.01, 0.56, 6.63], [3.11, 2.53, 3.24], [0.55, 1.01, 8.68], [0.07, 9.1, 4.45], [10.92, 9.56, 0.44], [8.24, 10.71, 2.8], [7.08, 11.62, 10.14], [2.07, 0.58, 3.81], [7.76, 6.68, 7.4], [8.01, 1.67, 4.81], [1.66, 11.28, 10.21], [0.95, 4.93, 10.19], [0.77, 9.08, 2.17], [0.19, 5.32, 3.81], [9.45, 3.31, 8.15], [10.82, 6.27, 2.03], [2.85, 7.8, 10.74], [8.96, 3.75, 5.03], [10.21, 11.54, 8.17], [9.37, 11.58, 5.97], [8.94, 9.01, 1.47], [7.94, 4.93, 8.94], [1.49, 9.99, 6.16], [6.28, 3.41, 9.73], [5.7, 8.04, 0.95], [2.35, 7.62, 1.41], [3.32, 10.44, 4.61], [5.68, 8.05, 3.26], [6.32, 4.73, 2.24], [11.21, 8.19, 10.19], [9.32, 7.55, 3.26], [4.81, 5.81, 0.91], [4.43, 4.67, 10.54]]}}, "density": {"method": "It's an input.", "g_per_cm3": 2.4}, "pressure": {"method": "The static pressure at that density, in r²SCAN+rVV10 by our DFT code.", "known_error": "It was within 1.5 GPa of VASP's in 19 films. It depends on the quench, and isn't a prediction of a deposited film's stress.", "gpa": 4.4}, "thermal_conductivity": {"method": "Calculated by the harmonic theory of Allen and Feldman, in r²SCAN+rVV10 without spin, by our plane-wave PAW DFT code. That relaxed the cell's atoms again at its volume, to 0.003 eV/Å, and found its force constants by perturbation theory, at 500 eV and the k-point (¼, ¼, ¼). They were interpolated to 4×4×4 wavevectors. The long-ranged forces of the Born charges are left out in this cell, where the filled and empty levels at that k-point, which may be a defect's, lie within 0.5 eV, and the levels there are smeared by 0.05 eV. A mode's diffusivity sums its couplings to the others by the heat flux, and we gave that sum's delta function a Gaussian's standard deviation of 1.2 meV, which is four spacings of the lower half of the modes. The modes have Bose–Einstein statistics, and the structure is frozen at every temperature. Anharmonicity, the long free paths of sound waves, any electrons' heat and a film's interfaces are left out.", "known_error": "It failed its check, and can read far too low. For 17 films of silicon nitride, silicon and carbon at room temperature, it gave a median 0.7 of the measured value, and 0.4 to 1.0 for eight in ten. It told them apart no better than one constant does. Hydrogenated silicon came out at a third of the measured value, and a bulk diamond-like carbon at under a tenth. Three carbon films read 0.8 to 1.5 at room temperature, and 0.4 to 0.9 at 100 K.", "cautions": ["Some of these results are doubtful; see the notes after them."], "at_300_k_w_per_m_k": 0.725, "along_x_y_and_z_at_300_k_w_per_m_k": [0.703, 0.805, 0.666], "by_temperature_w_per_m_k": {"100 K": 0.41, "150 K": 0.553, "200 K": 0.639, "250 K": 0.691, "300 K": 0.725, "400 K": 0.763, "500 K": 0.782, "600 K": 0.793}, "notes_on_the_results": {"cautions": ["In this cell, halving or doubling the Gaussian changes the value at 100 K by 16%."]}}, "notes_on_the_results": {"remarks": ["The cells together hold free molecules, which a real film might lose: 1 CH4."]}, "run_times": ["r²SCAN+rVV10 relaxation, perturbation theory and Allen–Feldman sums in our DFT code (113 atoms): 867 s on 16 vCPUs (AMD EPYC)."]}